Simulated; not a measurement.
{"formula": "V2Pd5Pt", "space_group": "Pbam", "property": "altermagnetism and spin splitting", "method": {"name": "r²SCAN", "program": "dft", "known_error": "Its classing of a given order agreed with a second analysis for all 137 antiferromagnets in our tests, so it is as sure as the calculated order and structure."}, "notes": ["The values leave out spin–orbit coupling.", "The remaining notes are on the crystal's structure and ground state.", "r²SCAN can give a metal moments that are too large, or that the real one lacks, and can choose the wrong order."], "values": {"is_altermagnet": false, "largest_spin_moment_within_a_sphere_μB": 1.79, "best_other_order_less_best_altermagnet_meV_per_magnetic_atom": -44}, "structure": {"cell": {"a": 5.485, "b": 10.965, "c": 3.895}, "sites": [["V", "4g", 0.2354, 0.3777, 0], ["Pd", "2b", 0, 0, 0.5], ["Pd", "4g", 0.2398, 0.1268, 0], ["Pd", "4h", 0.0063, 0.7494, 0.5], ["Pt", "2d", 0, 0.5, 0.5]], "relaxed_in": "r²SCAN", "starting_structure": "a calculated one from the Alexandria database"}, "ground_state": {"method": "r²SCAN", "program": "dft", "energy_above_hull_meV_per_atom": 13, "magnetic_order": "antiferromagnetic"}, "notes_on_the_results": {"notes": ["In the calculated order, spins are opposed in all of the V–V pairs at 3.72 Å and in all at 3.90 Å. The real crystal's pattern can be another.", "It isn't an altermagnet, since a translation takes one spin's atoms to the other's, which makes the two spins' bands the same at every k-point. Of the orders that were searched, the best altermagnet lies 44 meV per V higher. That compares the best order of each sort on the structure and k-points of the search's rougher runs, and so leaves out what each gains by relaxing."]}}